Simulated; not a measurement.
{"formula": "FeNi3", "space_group": "Pm-3m", "property": "dilute substitutional solute", "of": {"solute": "Ba"}, "method": {"name": "r²SCAN supercell, relaxed in a fixed cell and corrected for its strain", "program": "dft", "known_error": "In pure non-magnetic metals, plain r²SCAN missed 22 measured heats of solution by 0.13 eV on average and up to 0.5, 32 changes of volume by 0.6 Å³ and up to 3.8, with transition metals' the worst, and 18 bindings with a vacancy by 0.07 eV and up to 0.2, and all three heats at saturation were 0.3 to 0.7 eV too high; no compound was checked; no magnet was checked in this functional."}, "notes": ["One atom of Ba took the place of one of Fe or Ni in a ferromagnetic supercell of 64 atoms that repeats every 9.9 Å, and the atoms were relaxed in the fixed cell. Each of two unlike sites was calculated.", "No site between the atoms was calculated. Each relaxation kept its starting symmetry, so a lower form with less would have been missed. Zero-point motion and the entropy of vibrations are left out.", "The remaining notes are on the crystal's structure and ground state.", "r²SCAN can give a metal moments that are too large, or that the real one lacks, and can choose the wrong order."], "caution": "Some of these results are doubtful; see the notes after them.", "values": {"replaces": "Fe", "heat_of_solution_from_its_element_eV": 4.5, "chemical_potential_of_the_replaced_atom_for_that_heat_from_its_element_eV": -0.51, "heat_of_solution_at_saturation_eV": 4.53, "change_of_volume_Å3_per_solute_atom": 17.8}, "structure": {"cell": {"a": 3.514}, "sites": [["Fe", "1a", 0, 0, 0], ["Ni", "3c", 0, 0.5, 0.5]], "relaxed_in": "r²SCAN", "starting_structure": "a measured one from the Crystallography Open Database"}, "ground_state": {"method": "r²SCAN", "program": "dft", "energy_above_hull_meV_per_atom": 0, "magnetic_order": "ferromagnetic"}, "notes_on_the_results": {"notes": ["Its heat of solution on Fe is 4.50 eV, counted from bcc Ba (space group Im-3m). That is for the growth of the host that favours the solute most, with a chemical potential, counted from the element at 0 K, of −0.51 eV for Fe, in equilibrium with solid FeNi₈ from Alexandria. It would be 6.19 eV on Ni, in the growth that favours each. At saturation the heat on Fe is 4.53 eV, with chemical potentials, counted from the elements at 0 K, of −0.04 eV for Ba and −0.51 eV for Fe, in equilibrium with solid Ba₂Ni₃ from OQMD and solid FeNi₈ from Alexandria. The higher that is, the less dissolves.", "Relaxing moves the nearest atoms: 12 Ni by 0.14 Å outwards on average. By the cell's stress and the host's bulk modulus, each atom of Ba would swell the crystal by 17.8 Å³, or 164% of a mean atom's volume. For the fixed cell's strain, 0.20 eV has been taken off its energy there. For so large a misfit, larger cells changed the heats by up to 0.2 eV in our tests. The Ba has next to no moment. It changes the crystal's net moment by −4.81 μB."]}, "run_times": {"this_property": ["Choice of a supercell: 2 s on 16 vCPUs (Intel Xeon).", "r²SCAN single point, 3 runs (4 atoms, 3,456 k-points, spin-polarised): 9 to 12 s each on 4 vCPUs (AMD EPYC), summing to 31 s.", "r²SCAN single point, 2 runs (64 atoms, 6×6×6 k-mesh, spin-polarised): 2.2 to 3.6 min each on 16 vCPUs (AMD EPYC).", "r²SCAN relaxation in a fixed cell, 4 runs (64 atoms, 3×3×3 k-mesh, spin-polarised): from 61 s to 82 s (both of those: 6 steps) on 16 vCPUs, summing to 4.7 min.", "Together these used 2.8 vCPU-hours.", "Its runs, timed or not, include those on the perfect crystal, but not any shared ones behind its elements' energies and its competing phases."]}}